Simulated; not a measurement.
{"formula": "Ba5In2Bi5", "space_group": "C2/m", "property": "pair of antisites", "of": {"defect": "two of Ba, Bi and In on each other's sites", "charge": 0}, "method": {"name": "r²SCAN+rVV10 supercell, relaxed in a fixed cell", "program": "dft", "known_error": "It wasn't checked against measurement; in seven tests a larger cell changed it by up to 0.34 eV, and may change it by more where the two atoms aren't neighbours or leave their sites."}, "notes": ["An element's sites are numbered in the order in which the structure lists them.", "The values leave out spin–orbit coupling."], "values": {"energy_to_exchange_two_nearby_atoms_eV": null}, "structure": {"cell": {"a": 17.748, "b": 4.96, "c": 13.604, "beta": 128.53}, "sites": [["Ba", "2a", 0, 0, 0], ["Ba", "4i", 0.3141, 0, 0.4072], ["Ba", "4i", 0.3776, 0, 0.1824], ["In", "4i", 0.4105, 0, 0.7789], ["Bi", "2c", 0, 0, 0.5], ["Bi", "4i", 0.0831, 0, 0.3429], ["Bi", "4i", 0.2909, 0, 0.8603]], "relaxed_in": "r²SCAN+rVV10", "starting_structure": "a calculated one from the Alexandria database"}, "ground_state": {"method": "r²SCAN+rVV10", "program": "dft", "energy_above_hull_meV_per_atom": 90, "magnetic_order": "none"}, "notes_on_the_results": {"notes": ["Its energy isn't settled. It moves atoms over 5.1 Å away by up to 1.3 Å, so the whole supercell is changing its structure. A pair that lies 1.90 eV above the cheapest fails a check. It moves atoms over 5.1 Å away by up to 1.0 Å, so the whole supercell is changing its structure. In a supercell of 48 atoms that repeats every 9.9 Å, the calculation gave −0.38 eV for the exchange of Bi2–In (3.02 Å). Relaxed again without the swap, the supercell stays 0.06 eV above the undistorted crystal, so the swap is set against the undistorted one, with only 0.05 eV taken off for that. A lone swap's energy in this crystal may be very different, so nothing here counts as a value. A learned potential (PET-OMat) gave DFT its first guess.", "The remaining notes are on the crystal's structure and ground state.", "Spin–orbit coupling takes the ground state's density of states at the Fermi level from 0.31 to 0.39 per eV per atom."]}, "run_times": {"this_property": ["The learned potential PET-OMat, relaxations of a supercell with an antisite pair, 2 runs (48 atoms): 60 s (3 defect positions) and 83 s (20 defect positions) on 16 vCPUs (AMD EPYC).", "r²SCAN+rVV10 relaxation in a fixed cell, 10 runs (48 atoms, 12 k-points): from 14 min (7 steps) to 25 min (10 steps) on 16 vCPUs, summing to 3.0 h.", "r²SCAN+rVV10 single point, 5 runs: from 33 s (12 atoms, 320 k-points) to 18 min (48 atoms, 80 k-points) on 16 vCPUs, summing to 57 min.", "r²SCAN+rVV10 single point (12 atoms, 48 k-points): 52 s on 4 vCPUs (Intel Xeon).", "Together these used 64 vCPU-hours.", "Its runs, timed or not, include those on the perfect crystal."]}}